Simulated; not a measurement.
{"formula": "ZnPtAsO6", "space_group": "P-31c", "property": "surface energy and work function", "of": {"face": "(1 0 -1 2)", "termination": "O, with 2 O at 1.15 Å, O at 1.43 Å and PtAs at 1.80 Å beneath it as cut"}, "method": {"name": "r²SCAN on a slab", "program": "dft"}, "notes": ["The cut isn't flat, but goes round some atoms.", "The cut breaks 9.8 Zn–O (2.12 Å) and 6.5 As–O (1.84 Å) bonds per nm², for the two new faces together.", "The slab is bare and stoichiometric. A learned potential (PET-OMat) chose its cut and starting positions, from which r²SCAN relaxed it.", "The values leave out spin–orbit coupling.", "The remaining notes are on the crystal's structure and ground state.", "Without a U, r²SCAN can turn an insulating oxide or halide with moments into a metal.", "r²SCAN can give a metal moments that are too large, or that the real one lacks, and can choose the wrong order."], "caution": "Some of these results are doubtful; see the notes after them.", "values": {"surface_energy_J_per_m2": null, "work_function_eV": null}, "structure": {"cell": {"a": 4.986, "c": 8.746}, "sites": [["Zn", "2b", 0, 0, 0], ["Pt", "2c", "1/3", "2/3", 0.25], ["As", "2d", "2/3", "1/3", 0.25], ["O", "12i", 0.0201, 0.3638, 0.634]], "relaxed_in": "r²SCAN", "starting_structure": "a calculated one from the Alexandria database", "slab": {"atoms": 72, "thickness_A": 12.3, "surface_cell": {"a": 4.99, "b": 12.29, "gamma": 90.0}}}, "ground_state": {"method": "r²SCAN", "program": "dft", "energy_above_hull_meV_per_atom": 66, "magnetic_order": "ferromagnetic"}, "notes_on_the_results": {"notes": ["More than 3.5 Å below the face, neighbouring atoms move 0.5 Å against each other as the slab relaxes, so it may no longer be a piece of this crystal. So its figures are unreliable, and none is given as a value.", "The remaining notes are on the crystal's structure and ground state.", "The Pt ions lie on a symmetry axis and, by a rough count from the net moment, may have their d level partly filled. Uniform strains that split it led to no clearly lower state, but no run started from a Jahn–Teller distortion that alternates from ion to ion. So r²SCAN could have missed a gap that needs such a distortion, or an order of the orbitals or charges.", "Spin–orbit coupling takes the ground state's density of states at the Fermi level from 0.36 to 0.49 per eV per atom."], "on_the_method": {"known_error": "None applies, since it gives no value."}}, "run_times": {"this_property": ["The learned potential PET-OMat, first guess at the structure, which DFT may not use (18 atoms): 8 s on 4 vCPUs (AMD EPYC).", "The learned potential PET-OMat, screening and relaxations of candidate slabs, 4 runs: from 76 s (at most 96 atoms, 1 face) to 5.6 min (at most 96 atoms, 11 faces) on 16 vCPUs, summing to 16 min.", "r²SCAN relaxation in a fixed cell, 4 runs (spin-polarised, cell with vacuum): from 1.9 min (54 atoms, 40 k-points, 7 steps) to 4.8 min (72 atoms, 24 k-points, 9 steps) on 16 vCPUs (AMD EPYC), summing to 12 min.", "r²SCAN single point, 7 runs (spin-polarised): from 83 s (18 atoms, 1,210 k-points) to 5.5 min (72 atoms, 55 k-points, cell with vacuum) on 16 vCPUs (AMD EPYC), summing to 19 min.", "Together these used 13 vCPU-hours.", "These runs were for 4 cuts of its faces together."]}}